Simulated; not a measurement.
{"formula": "Ba2CaSe3", "space_group": "P-3m1", "property": "relaxed structure and formation energy", "method": {"name": "r²SCAN+rVV10", "program": "dft", "known_error": "On compounds with a large volume per atom in our tests, it missed measured formation enthalpies by 0.06 eV per atom and volumes by 1.7% on average. Its competing phases and elements may have used any of our builds. Put on one zero, their energies agreed within 0.13 meV per atom in nine of ten, but about one magnetic run in fifty ended in another state."}, "notes": ["A learned potential took the relaxation's first steps, and DFT finished it. No distortion of lower symmetry was looked for, except any that an order of spins or orbitals brings, so the crystal may be unstable against one.", "The hull is built from a list of measured and predicted phases of these elements, in the same method. Most of those were relaxed by a learned potential and then loosely by DFT, which in a few left the potential's cell as it was.", "A label such as Se1 counts that element's sites, in the structure's order.", "The formation energy is relative to bcc Ba, fcc Ca and trigonal Se.", "Our list of phases has no other structure of this formula, so none was compared.", "The gap in r²SCAN+rVV10 is typically 20 to 30% too narrow, by our tests."], "values": {"formation_energy_eV_per_atom": -2.339, "energy_above_hull_meV_per_atom": 37, "cohesive_energy_eV_per_atom": 4.8, "band_gap_eV": 2.21, "gap_is_direct": false, "least_direct_gap_eV": 2.64, "density_g_per_cm3": 4.71, "volume_Å3_per_atom": 32.45, "magnetic_order": "none", "dimensions_of_bonding": 3, "is_polar": false, "nearest_neighbours_Å": {"Ca–Se": 3.05, "Ba–Se": 3.26}, "neighbours": {"Ba": "6 Se at 3.26 Å [BaSe₆ octahedron]", "Ca": "6 Se at 3.05 Å [CaSe₆ octahedron, angles 85 to 95°]", "Se1": "6 Ba at 3.26 Å", "Se2": "3 Ca at 3.05 Å and 3 Ba at 3.26 Å"}, "lowest_mixture_of_other_formulas": [{"formula": "BaSe", "space_group": "Fm-3m", "share_of_atoms": 0.667, "formation_energy_eV_per_atom": -2.395, "structure_is_from": "the Materials Project"}, {"formula": "CaSe", "space_group": "Fm-3m", "share_of_atoms": 0.333, "formation_energy_eV_per_atom": -2.337, "structure_is_from": "the Materials Project"}], "energy_above_that_mixture_meV_per_atom": 37}, "structure": {"cell": {"a": 4.502, "c": 11.091}, "sites": [["Ba", "2d", "1/3", "2/3", 0.322], ["Ca", "1a", 0, 0, 0], ["Se", "1b", 0, 0, 0.5], ["Se", "2d", "1/3", "2/3", 0.856]], "relaxed_in": "r²SCAN+rVV10", "before_relaxation": {"source": "a calculated one from the Open Quantum Materials Database", "space_group": "P-3m1", "cell": {"a": 4.542, "c": 11.147}, "sites": [["Ba", "2d", "1/3", "2/3", 0.3215], ["Ca", "1a", 0, 0, 0], ["Se", "1b", 0, 0, 0.5], ["Se", "2d", "1/3", "2/3", 0.8574]]}}, "notes_on_the_results": {"notes": ["Through its 6 Se, Ba shares edges with 9 Ba and 3 Ca, and corners with 3 Ba (Ba–Se–Ba 180°) and 3 Ca. Through its 6 Se, Ca shares edges with 6 Ba and 6 Ca, and corners with 6 Ba.", "No moments survive from a start with parallel spins.", "The band gap is indirect, from Γ to M. The least direct gap lies at M."]}, "run_times": {"relaxation_and_ground_state": ["The learned potential PET-MAD, first guess at the structure, which DFT may not use (6 atoms): 15 s on 4 vCPUs (AMD EPYC).", "r²SCAN+rVV10 single point, 2 runs (6 atoms): 11 s (243 k-points) and 12 s (50 k-points, spin-polarised) on 4 vCPUs (AMD EPYC).", "r²SCAN+rVV10 relaxation (6 atoms, 50 k-points, 5 steps): 12 s on 4 vCPUs (AMD EPYC).", "r²SCAN+rVV10 single point with band energies, 2 runs (6 atoms, 50 k-points): 6 s (bands at 20 k-points) and 10 s (bands at 52 k-points) on 4 vCPUs (AMD EPYC).", "Together these used 4.4 vCPU-minutes."]}}